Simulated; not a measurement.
{"formula": "VNiRuIr", "space_group": "Pmmm", "property": "relaxed structure and formation energy", "method": {"name": "r²SCAN", "program": "dft", "known_error": "On alloys and other crystals with few anions or none in our tests, it missed measured formation enthalpies by 0.05 eV per atom and volumes by 1.5% on average. Its competing phases and elements may have used any of our builds. Put on one zero, their energies agreed within 0.13 meV per atom in nine of ten, but about one magnetic run in fifty ended in another state."}, "notes": ["A learned potential took the relaxation's first steps, and DFT finished it. No distortion of lower symmetry was looked for, except any that an order of spins or orbitals brings, so the crystal may be unstable against one.", "The values with spin–orbit coupling rest on a further run, with no atom moved. All the others leave it out.", "The hull is built from a list of measured and predicted phases of these elements, in the same method. Most of those were relaxed by a learned potential and then loosely by DFT, which in a few left the potential's cell as it was.", "In our tests the cohesive energies of 22 transition metals missed by 0.4 eV per atom on average, and a compound carries its elements' errors in proportion.", "The states at the Fermi level are averaged over about 0.1 eV.", "Our list of phases has no other structure of this formula, so none was compared."], "values": {"formation_energy_eV_per_atom": -0.325, "energy_above_hull_meV_per_atom": 0, "cohesive_energy_eV_per_atom": 6.01, "band_gap_eV": 0.0, "states_at_fermi_level_per_eV_per_atom": 0.52, "unenhanced_sommerfeld_coefficient_mJ_per_K2_per_mol_of_atoms": 1.22, "density_g_per_cm3": 13.14, "volume_Å3_per_atom": 12.73, "magnetic_order": "none", "formation_energy_with_spin_orbit_eV_per_atom": -0.329, "band_gap_with_spin_orbit_eV": 0.0, "states_at_fermi_level_with_spin_orbit_per_eV_per_atom": 0.52, "dimensions_of_bonding": 3, "is_polar": false, "nearest_neighbours_Å": {"Ni–Ir": 2.58, "V–Ru": 2.58}, "neighbours": {"V": "4 Ru at 2.58 Å, 4 Ir at 2.61 Å and 4 Ni at 2.68 Å [cuboctahedron]", "Ni": "4 Ir at 2.58 Å, 4 Ru at 2.61 Å and 4 V at 2.68 Å [cuboctahedron]", "Ru": "4 V at 2.58 Å, 4 Ni at 2.61 Å and 4 Ir at 2.68 Å [cuboctahedron]", "Ir": "4 Ni at 2.58 Å, 4 V at 2.61 Å and 4 Ru at 2.68 Å [cuboctahedron]"}, "shortest_distances_of_other_pairs_Å": {"V–V": 3.54, "Ni–Ni": 3.54, "Ru–Ru": 3.54, "Ir–Ir": 3.54}, "lowest_mixture_of_other_formulas": [{"formula": "VRuIr2", "space_group": "Amm2", "share_of_atoms": 0.5, "formation_energy_eV_per_atom": -0.437, "structure_is_from": "OQMD"}, {"formula": "VNi3", "space_group": "I4/mmm", "share_of_atoms": 0.333, "formation_energy_eV_per_atom": -0.223, "structure_is_from": "the Materials Project"}, {"formula": "V3Ru5", "space_group": "Pbam", "share_of_atoms": 0.111, "formation_energy_eV_per_atom": -0.29, "structure_is_by_analogy": true}, {"formula": "Ru", "share_of_atoms": 0.056}], "energy_above_that_mixture_meV_per_atom": 0}, "structure": {"cell": {"a": 3.544, "b": 3.754, "c": 3.826}, "sites": [["V", "1a", 0, 0, 0], ["Ni", "1g", 0, 0.5, 0.5], ["Ru", "1f", 0.5, 0.5, 0], ["Ir", "1d", 0.5, 0, 0.5]], "relaxed_in": "r²SCAN", "before_relaxation": {"source": "a calculated one from the Alexandria database", "space_group": "Pmmm", "cell": {"a": 3.588, "b": 3.789, "c": 3.85}, "sites": [["V", "1a", 0, 0, 0], ["Ni", "1g", 0, 0.5, 0.5], ["Ru", "1f", 0.5, 0.5, 0], ["Ir", "1d", 0.5, 0, 0.5]]}}, "notes_on_the_results": {"notes": ["The formation energy is relative to bcc V, ferromagnetic fcc Ni, hcp Ru and fcc Ir.", "No lower state came from starting with parallel or opposed spins."]}, "run_times": {"relaxation_and_ground_state": ["The learned potential PET-OMat, first guess at the structure, which DFT may not use (4 atoms): 8 s on 4 vCPUs (AMD EPYC).", "r²SCAN single point, 11 runs: from 7 s (4 atoms, 180 k-points, spin-polarised) to 21 s (8 atoms, 320 k-points, spin-polarised, light settings) on 4 vCPUs (AMD EPYC), summing to 2.2 min.", "r²SCAN relaxation (4 atoms, 686 k-points, 5 steps): 13 s on 4 vCPUs (AMD EPYC).", "r²SCAN relaxation (4 atoms, 4,056 k-points, 5 steps): 15 s on 16 vCPUs (AMD EPYC).", "r²SCAN single point with band energies (4 atoms, 864 k-points, bands at 615 k-points): 14 s on 4 vCPUs (AMD EPYC).", "r²SCAN single point with density of states (4 atoms, 2,662 k-points): 24 s on 4 vCPUs (AMD EPYC).", "r²SCAN+SOC single point with density of states (4 atoms, 2,662 k-points): 19 s on 16 vCPUs (AMD EPYC).", "Together these used 22 vCPU-minutes."]}}